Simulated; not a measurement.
{"material": "amorphous SiO₂/largely crystalline HfO₂ with an oxide layer of 50% Rb and 50% Ta", "family": "dipole layers between amorphous silica and largely crystalline hafnia", "design": {"dopant": "Rb", "codopant": "Ta", "share": 50}, "added_cations_1e14_per_cm2": {"Rb": 3.63, "Ta": 3.63}, "method": "Learned potentials made this structure. NEP89 quenched the two films, and PET-MAD relaxed them, and then, with every mass set to 25 u, melted the middle of the stack at 5000 K, held it at 3200 K for 4.5 ps, cooled it to 1400 K in 9 ps and then to 100 K, and relaxed it. r²SCAN at 500 eV (PAW, Γ point, dipole correction) then relaxed it for up to 12 steps, towards 0.12 eV/Å. Atoms tagged 0 stayed where the potentials put them, and those tagged 2 moved as one body. The undoped stacks' and crystalline oxides' values were calculated beforehand in the DFT code, with the same PAW files. A threshold shift is the vacuum step of a blank, which is the same stack with a layer of HfO₂, less this stack's.", "check_against_measurements": "This method missed its check: for six elements, differences between mean shifts were 0.32 V off, where 0.25 was allowed and predicting no change gives 0.44. That supports a large change's direction, and not its size. The other quantities are unchecked. No measured shift was compared for Rb.", "limits": "There is no silicon channel, gate metal or fixed charge, and the layer was put at the interface by hand. The potentials have no explicit long-range electrostatics. PET-MAD's energies favour large dipoles more than r²SCAN's do, so it probably exaggerates differences between layers. The slab's free faces can set its gap. The melt's height is fixed by an assumed volume for each oxide, which the added thickness mostly repeats.", "note": "This is one small glass. Its step scatters from glass to glass by 0.6 to 1.2 V, depending on the layer, so only the mean of many is a prediction. A state's shares are as the DFT code divides it among the atoms, and another division would give other shares.", "zero_of_the_shifts": "The blank only adds HfO₂ to HfO₂, which should shift nothing, yet its vacuum step lies 0.26 ± 0.05 V from that of the stack with no layer, for an unknown cause. So the zero of these shifts is unsure by about that much, and those from the blank were mostly more negative than the measured ones.", "threshold_shift_of_all_cells_V": {"mean": -1.18, "standard_error": 0.084, "cells": 128, "mean_from_the_stack_with_no_layer": -0.916}, "r2SCAN": {"vacuum_step_hafnia_less_silica_eV": -1.875, "slab_gap_eV": 3.143, "highest_filled_state_shares": {"O": 0.93, "Si": 0.06, "Hf": 0.0, "Ta": 0.01, "Rb": 0.01}, "lowest_empty_state_shares": {"O": 0.39, "Si": 0.0, "Hf": 0.6, "Ta": 0.0, "Rb": 0.0}, "threshold_shift_V": -0.129, "largest_force_left_eV_per_angstrom": 0.063, "dopants": {"Rb": {"effective_coordination_number": 7.1, "oxygen_bond_angstrom": 3.036, "share_of_its_oxygens_on_Si": 0.57, "share_of_its_oxygens_on_Hf": 0.35}, "Ta": {"effective_coordination_number": 4.79, "oxygen_bond_angstrom": 1.928, "share_of_its_oxygens_on_Si": 0.24, "share_of_its_oxygens_on_Hf": 0.59}}, "Si_O_Si_bridges": 45, "oxygens_on_one_Si": 6, "O_O_bonds": 0}, "structure_from_the_learned_potentials": {"cell_angstrom": [10.5, 10.5, 30.0], "elements": "O O Si O Si Si Si O O O O Si O O O O O O O Si O Si O Si O Si Si O O Si O Si O O O O O Si O O Si O Si Si O O Si O O O O Si Si O O O Si O Si O O O O O O O O Si O Si Si O Hf O O Hf O Hf O O Hf O Hf O O O O O Hf Hf O O Hf O O O O Hf O O Hf O O O O O O O Hf Hf O O O O Hf O Hf O Hf Hf O O Hf Hf Hf O O Hf O O Hf O Hf O O O O Hf O Hf O O O O O Ta Rb Ta O O Rb O O Ta O O Rb O Rb Ta O O O O", "tags": "01110001101101101001010101101101101111000100010111111011000110001001110122111111122221211221121121211211112212212122222112221121222221112211212111111111111111111111", "positions_angstrom": [[1.367, 3.552, 9.124], [1.375, 4.633, 11.542], [6.73, 5.082, 9.619], [7.02, 1.422, 13.22], [2.68, 0.043, 7.329], [1.785, 3.06, 7.628], [7.221, 2.867, 6.013], [4.454, 0.688, 12.553], [8.856, 8.772, 10.913], [1.906, 1.447, 7.561], [6.55, 9.817, 11.771], [4.019, 7.936, 12.244], [5.672, 4.278, 8.716], [0.87, 9.53, 14.44], [5.48, 7.549, 12.943], [3.459, 10.0, 8.675], [4.735, 5.62, 17.422], [0.466, 3.497, 6.702], [2.461, 7.602, 8.654], [3.179, 1.792, 12.645], [6.526, 1.433, 5.611], [2.458, 9.156, 14.686], [8.234, 2.994, 7.365], [7.757, 9.947, 10.654], [9.153, 5.465, 6.635], [4.454, 5.366, 11.338], [8.499, 1.607, 12.548], [6.089, 9.77, 6.845], [8.442, 0.898, 11.07], [5.924, 0.217, 13.001], [8.081, 5.749, 8.953], [10.494, 8.739, 10.874], [2.507, 2.166, 11.165], [5.876, 3.805, 6.226], [1.867, 1.084, 13.364], [0.622, 7.301, 11.229], [5.67, 6.044, 10.449], [2.172, 3.642, 10.566], [10.291, 7.312, 7.948], [7.688, 7.738, 7.423], [4.943, 3.433, 7.536], [1.327, 0.993, 17.642], [8.811, 6.591, 7.756], [9.366, 3.856, 6.482], [3.839, 0.305, 6.181], [3.971, 8.646, 10.799], [5.399, 0.698, 6.578], [3.664, 4.316, 10.433], [9.49, 5.38, 11.316], [7.612, 5.648, 13.032], [3.39, 6.478, 11.894], [0.381, 5.859, 12.028], [8.288, 4.59, 11.971], [5.242, 8.067, 8.635], [7.296, 4.107, 10.786], [3.692, 2.993, 13.464], [3.756, 8.474, 9.207], [8.5, 3.417, 5.093], [6.584, 8.789, 8.013], [6.034, 6.017, 15.042], [0.349, 5.976, 13.589], [1.533, 9.385, 7.032], [3.312, 3.668, 7.326], [7.314, 9.8, 9.062], [9.665, 0.916, 13.48], [0.505, 9.265, 9.425], [5.182, 1.82, 7.768], [0.587, 0.134, 13.26], [8.78, 3.197, 12.669], [6.11, 6.109, 13.427], [1.046, 8.33, 8.211], [0.531, 9.881, 11.864], [8.321, 9.652, 23.373], [4.823, 0.587, 24.9], [8.226, 6.74, 20.939], [1.068, 10.47, 19.365], [1.184, 9.352, 21.203], [4.787, 5.481, 19.535], [8.274, 9.37, 21.131], [4.903, 9.402, 21.266], [10.234, 2.832, 20.74], [10.068, 5.52, 23.091], [1.316, 4.401, 23.377], [3.071, 0.264, 23.088], [3.069, 5.511, 23.082], [1.776, 8.776, 17.849], [10.071, 0.269, 23.08], [9.67, 1.237, 19.643], [1.24, 5.478, 19.367], [6.57, 6.987, 24.473], [1.318, 0.586, 24.901], [6.877, 1.336, 19.719], [4.932, 0.29, 19.645], [1.316, 3.028, 24.851], [3.031, 4.393, 19.367], [10.143, 4.091, 19.148], [4.815, 3.029, 24.855], [8.299, 5.37, 19.351], [3.068, 2.985, 22.895], [6.476, 4.216, 19.329], [6.439, 2.916, 20.832], [8.318, 5.84, 24.907], [1.708, 5.98, 17.426], [1.3, 4.13, 21.211], [1.354, 6.892, 20.816], [1.456, 1.62, 20.616], [10.069, 8.242, 22.894], [6.569, 8.241, 22.89], [6.551, 8.001, 20.76], [10.07, 6.99, 24.479], [4.82, 5.838, 24.896], [4.862, 6.877, 21.044], [10.071, 2.993, 22.893], [8.358, 3.85, 21.115], [3.071, 6.984, 24.47], [3.07, 8.237, 22.886], [10.071, 1.736, 24.475], [6.571, 0.268, 23.083], [6.571, 1.734, 24.478], [3.093, 2.836, 20.684], [9.932, 9.238, 19.129], [8.321, 0.586, 24.901], [1.32, 9.651, 23.372], [3.07, 1.734, 24.479], [9.996, 7.934, 20.726], [4.789, 4.173, 21.239], [8.319, 8.281, 24.846], [3.076, 8.198, 20.811], [4.819, 8.279, 24.844], [8.322, 3.028, 24.848], [4.819, 4.396, 23.376], [6.571, 5.516, 23.085], [8.32, 4.403, 23.378], [4.767, 1.663, 21.131], [6.552, 6.736, 18.998], [7.875, 5.42, 17.279], [1.322, 8.28, 24.845], [4.821, 9.65, 23.372], [6.42, 9.331, 19.186], [8.211, 10.404, 19.135], [1.322, 5.839, 24.902], [3.096, 2.711, 16.234], [6.565, 2.989, 22.897], [9.954, 6.584, 19.14], [2.515, 7.711, 15.414], [6.353, 6.49, 16.906], [0.029, 3.042, 16.188], [2.885, 7.481, 17.298], [4.995, 0.364, 17.426], [3.126, 10.303, 15.611], [9.992, 7.34, 15.811], [3.2, 8.855, 13.272], [4.866, 8.178, 16.911], [3.115, 1.166, 17.06], [7.666, 0.081, 17.15], [3.642, 1.815, 18.9], [2.694, 5.063, 14.581], [3.098, 9.863, 19.608], [5.721, 3.119, 15.209], [6.168, 9.656, 16.417], [5.955, 10.071, 14.56], [7.311, 8.105, 16.405], [5.195, 4.949, 12.74], [3.351, 7.024, 19.168]]}, "structure_after_r2SCAN": {"cell_angstrom": [10.5, 10.5, 30.0], "elements": "O O Si O Si Si Si O O O O Si O O O O O O O Si O Si O Si O Si Si O O Si O Si O O O O O Si O O Si O Si Si O O Si O O O O Si Si O O O Si O Si O O O O O O O O Si O Si Si O Hf O O Hf O Hf O O Hf O Hf O O O O O Hf Hf O O Hf O O O O Hf O O Hf O O O O O O O Hf Hf O O O O Hf O Hf O Hf Hf O O Hf Hf Hf O O Hf O O Hf O Hf O O O O Hf O Hf O O O O O Ta Rb Ta O O Rb O O Ta O O Rb O Rb Ta O O O O", "tags": "01110001101101101001010101101101101111000100010111111011000110001001110122111111122221211221121121211211112212212122222112221121222221112211212111111111111111111111", "positions_angstrom": [[1.367, 3.552, 9.124], [1.33, 4.661, 11.515], [6.726, 5.091, 9.605], [6.883, 1.385, 13.205], [2.68, 0.043, 7.329], [1.785, 3.06, 7.628], [7.221, 2.867, 6.013], [4.321, 0.59, 12.416], [8.827, 8.792, 10.924], [1.906, 1.447, 7.561], [6.492, 9.776, 11.752], [3.931, 7.882, 12.206], [5.672, 4.278, 8.716], [0.673, 9.47, 14.304], [5.359, 7.465, 12.948], [3.459, 10.0, 8.675], [4.232, 5.496, 17.258], [0.466, 3.497, 6.702], [2.461, 7.602, 8.654], [3.123, 1.741, 12.657], [6.526, 1.433, 5.611], [2.225, 9.008, 14.584], [8.234, 2.994, 7.365], [7.708, 9.945, 10.654], [9.153, 5.465, 6.635], [4.411, 5.364, 11.213], [8.36, 1.601, 12.541], [6.089, 9.77, 6.845], [8.338, 0.922, 11.055], [5.788, 0.184, 12.932], [8.081, 5.749, 8.953], [10.462, 8.766, 10.875], [2.45, 2.206, 11.212], [5.876, 3.805, 6.226], [1.747, 1.121, 13.376], [0.549, 7.335, 11.341], [5.648, 6.07, 10.388], [2.135, 3.654, 10.563], [10.291, 7.312, 7.948], [7.688, 7.738, 7.423], [4.943, 3.433, 7.536], [0.9, 0.795, 17.465], [8.811, 6.591, 7.756], [9.366, 3.856, 6.482], [3.839, 0.305, 6.181], [3.957, 8.645, 10.794], [5.399, 0.698, 6.578], [3.617, 4.303, 10.335], [9.416, 5.381, 11.35], [7.497, 5.621, 13.064], [3.322, 6.445, 11.776], [0.314, 5.844, 12.056], [8.207, 4.591, 11.995], [5.242, 8.067, 8.635], [7.251, 4.112, 10.784], [3.767, 2.825, 13.546], [3.756, 8.474, 9.207], [8.5, 3.417, 5.093], [6.584, 8.789, 8.013], [5.702, 5.791, 14.967], [0.256, 5.813, 13.625], [1.533, 9.385, 7.032], [3.312, 3.668, 7.326], [7.314, 9.8, 9.062], [9.547, 0.92, 13.45], [0.505, 9.265, 9.425], [5.182, 1.82, 7.768], [0.478, 0.162, 13.205], [8.661, 3.188, 12.706], [5.95, 5.991, 13.388], [1.046, 8.33, 8.211], [0.485, 9.985, 11.773], [7.804, 9.417, 23.215], [4.306, 0.353, 24.742], [7.733, 6.527, 20.795], [0.569, 10.276, 19.169], [0.673, 9.144, 21.032], [4.283, 5.294, 19.391], [7.778, 9.153, 20.988], [4.397, 9.186, 21.112], [9.73, 2.615, 20.583], [9.551, 5.285, 22.934], [0.799, 4.166, 23.219], [2.554, 0.029, 22.931], [2.552, 5.276, 22.924], [1.297, 8.564, 17.699], [9.554, 0.034, 22.923], [9.191, 1.019, 19.5], [0.702, 5.255, 19.199], [6.053, 6.752, 24.316], [0.801, 0.351, 24.744], [6.395, 1.124, 19.62], [4.453, 0.097, 19.521], [0.799, 2.793, 24.694], [2.522, 4.232, 19.226], [9.623, 3.883, 19.012], [4.298, 2.795, 24.697], [7.806, 5.147, 19.208], [2.551, 2.751, 22.737], [5.957, 4.008, 19.164], [5.926, 2.717, 20.678], [7.8, 5.605, 24.75], [1.235, 5.79, 17.283], [0.782, 3.922, 21.058], [0.868, 6.69, 20.615], [0.965, 1.432, 20.421], [9.552, 8.008, 22.737], [6.052, 8.006, 22.733], [6.046, 7.782, 20.614], [9.553, 6.755, 24.322], [4.303, 5.603, 24.739], [4.367, 6.652, 20.931], [9.554, 2.758, 22.736], [7.842, 3.634, 20.967], [2.553, 6.75, 24.312], [2.553, 8.002, 22.728], [9.554, 1.501, 24.317], [6.054, 0.034, 22.926], [6.054, 1.499, 24.321], [2.59, 2.647, 20.53], [9.434, 9.025, 18.962], [7.804, 0.352, 24.743], [0.802, 9.416, 23.215], [2.553, 1.5, 24.322], [9.496, 7.727, 20.559], [4.278, 3.973, 21.084], [7.802, 8.047, 24.689], [2.569, 8.021, 20.647], [4.302, 8.044, 24.686], [7.805, 2.793, 24.691], [4.302, 4.162, 23.218], [6.054, 5.281, 22.927], [7.803, 4.168, 23.221], [4.256, 1.464, 21.003], [6.048, 6.538, 18.882], [7.396, 5.244, 17.174], [0.805, 8.045, 24.688], [4.304, 9.416, 23.215], [5.936, 9.126, 19.047], [7.726, 10.203, 19.013], [0.805, 5.604, 24.745], [2.682, 2.564, 16.108], [6.048, 2.754, 22.74], [9.443, 6.382, 18.981], [2.173, 7.55, 15.271], [5.896, 6.367, 16.815], [-0.083, 3.303, 15.353], [2.428, 7.271, 17.164], [4.591, 0.238, 17.348], [2.893, 10.122, 15.535], [9.598, 7.338, 15.658], [3.042, 8.756, 13.21], [4.447, 8.016, 16.797], [2.693, 1.028, 16.943], [7.22, -0.079, 17.043], [3.193, 1.668, 18.77], [2.746, 4.955, 14.502], [2.601, 9.704, 19.465], [5.588, 2.876, 15.517], [5.727, 9.515, 16.304], [5.697, 10.011, 14.46], [6.873, 7.955, 16.29], [5.102, 4.861, 12.595], [2.942, 6.9, 19.017]]}, "run_times": ["melt and quench of 2 cells with the learned potential PET-MAD, 64 runs (164 atoms): 2,657 to 6,683 s each on 4 vCPUs (AMD EPYC, Intel Xeon).", "r²SCAN relaxation, 128 runs (164 atoms): 102 to 1,099 s each on 16 vCPUs (AMD EPYC, Intel Xeon).", "HSE06 single point, 4 runs (164 atoms): 450 to 1,037 s each on 16 vCPUs (AMD EPYC, Intel Xeon)."]}